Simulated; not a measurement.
{"material": "P2₁/m ZrTe₃(001) on Fm-3m Pd(111)", "family": "joints between two conductors", "design": {"substrate": "Pd", "film": "ZrTe3", "fit": 1}, "method": "One abrupt interface between two stoichiometric slabs in vacuum, at 0 K, with the film strained to the substrate. Indices are on the axes of each space group's standard setting. Each crystal was relaxed beforehand in r²SCAN+rVV10 in VASP. The learned potential PET-MAD ranked its faces and endings, and with D3 chose the arrangement, and but for magnetic metals and some other magnets set the film's thinning and inner displacements and each slab's far face, which DFT holds as they are. r²SCAN+rVV10 in our DFT code (PAW, 480 eV, dipole correction) relaxed up to 6 Å on each side of the interface, and the same atoms of each slab alone, for up to three pairs of endings. The values are those of the pair with the highest work of separation less the cost of its two cuts, which is the potential's less what the bare slabs gain in DFT.", "check_against_measurements": {"summary": "The works were compared with published values for 30 pairs. The 6 pairs of solid elements, whose values rest on estimated surface energies, were 0.27 J/m² off (root mean square), but the 24 of a metal on a carbide, nitride or boride, mostly measured as liquid drops and then raised by 28% (the median by which the solid metals' calculated surface energies exceed their liquids' measured surface tensions), were 1.3 J/m² too high on average, and their differences hardly beat predicting none (1.15 against 1.26 J/m²). The work functions of 41 faces, nearly all of elements, were 0.31 eV off, and 0.11 eV too low on average. Works between other compounds, and the distance, are unchecked. About a fifth of the library was added after this comparison: most of its magnets, ordered alloys and semimetals, every crystal of over 24 atoms, and those with Pr, Nd or a noble gas.", "properties": {"work of separation": {"bar": "missed, with an error in a change of 1.18 J/m², against a bar of 0.45 and 1.44 for predicting no change", "least_change_taken_as_resolved": "1.45 J/m²"}, "contact potential": {"bar": "missed, with an error in a change of 0.41 eV, against a bar of 0.30 and 0.82 for predicting no change", "least_change_taken_as_resolved": "0.45 eV"}}}, "warnings": ["Nothing tests how far the two crystals would react in time, or whether this interface could be grown. Other faces, endings or oxygen contents can give very different values."], "substrate": {"formula": "Pd", "space_group": "Fm-3m", "lattice_lengths_A": [3.897, 3.897, 3.897], "face": "(111)", "cells_in_the_ending": 1, "outer_planes_before_relaxing": "Pd, Pd at 2.3 Å", "bare_work_function_eV": 5.33}, "film": {"formula": "ZrTe3", "space_group": "P2_1/m", "lattice_lengths_A": [5.916, 3.972, 10.22], "face": "(001)", "cells_in_the_ending": 1, "outer_planes_before_relaxing": "Te₂, Zr at 1.7 Å, Te at 2.9 Å", "on_the_relaxed_bare_face": "each element's outermost atom lies at a depth of 0.0 Å for Te and 1.7 Å for Zr", "note": "The lattice lengths are the unstrained crystal's, and the bare levels the strained film's.", "bare_work_function_eV": 4.91}, "fit": "3 cells of ZrTe₃(001) on 11 of Pd(111), with [1-10] along [2-31], in 72.3 Å² and 114 atoms; the film is strained by +2.3% and +0.3% in the plane and −0.3% along its normal", "values": {"work_of_separation_J_per_m2": 1.85, "shortest_distance_across_A": 2.58, "contact_potential_eV": -0.42}, "standard_errors": {}, "definitions": {"work_of_separation_J_per_m2": "The energy to part the interface into two relaxed slabs, with the film still strained.", "shortest_distance_across_A": "The shortest distance between an atom of the substrate and one of the film.", "contact_potential_eV": "The film's work function less the substrate's, on the bare faces that join."}, "search": ["the learned potential PET-MAD, with D3's dispersion, relaxed 32 placings, and has a work of separation of 1.96 J/m² for this one", "ZrTe₃ ends, before relaxing and in one cell of its face, in Te₂, Zr at 1.7 Å, Te at 2.9 Å"], "other_endings": [], "bonding": "shortest distance across 2.58 Å (Te–Pd, the film's atom first); contacts within 1.17 times their covalent radii and 0.7 Å of both atoms' shortest: Te–Pd 23.5 per nm² at 2.58–3.16 Å", "structure": {"cell_A": [[-1.378, 7.16, 0.0], [-9.645, -2.387, 0.0], [0.0, 0.0, 43.2]], "symbols": "Pd Pd Pd Pd Pd Pd Pd Pd Pd Pd Pd Pd Pd Pd Pd Pd Pd Pd Pd Pd Pd Pd Pd Pd Pd Pd Pd Pd Pd Pd Pd Pd Pd Pd Pd Pd Pd Pd Pd Pd Pd Pd Pd Pd Pd Pd Pd Pd Pd Pd Pd Pd Pd Pd Pd Pd Pd Pd Pd Pd Pd Pd Pd Pd Pd Pd Te Te Zr Te Te Zr Te Te Te Te Zr Te Te Zr Te Te Te Te Zr Te Te Zr Te Te Te Te Zr Te Te Zr Te Te Te Te Zr Te Te Zr Te Te Te Te Zr Te Te Zr Te Te", "substrate_atoms": 66, "positions_from_the_learned_potential_A": [[-6.89, 0.8, 6.53], [-8.27, 1.59, 8.79], [-9.65, 2.39, 11.01], [-6.88, 0.79, 13.25], [-8.23, 1.59, 15.49], [-8.28, -0.02, 17.75], [-8.26, 3.18, 6.53], [-9.64, 3.97, 8.79], [-0.0, -0.0, 11.01], [-8.26, 3.18, 13.25], [-9.64, 3.99, 15.47], [-9.69, 2.34, 17.64], [-4.13, 0.8, 6.53], [-5.51, 1.59, 8.79], [-6.89, 2.39, 11.01], [-4.14, 0.79, 13.25], [-5.52, 1.59, 15.53], [-5.53, -0.0, 17.75], [-5.51, 3.18, 6.53], [-6.89, 3.97, 8.79], [-8.27, 4.77, 11.01], [-5.52, 3.17, 13.26], [-6.88, 3.96, 15.55], [-6.89, 2.37, 17.94], [-6.89, 5.57, 6.53], [-6.89, -0.8, 8.79], [-8.27, -0.0, 11.01], [-6.88, 5.56, 13.26], [-6.89, -0.81, 15.5], [-8.33, 4.74, 17.76], [-1.38, 0.8, 6.53], [-2.75, 1.59, 8.79], [-4.13, 2.39, 11.01], [-1.38, 0.81, 13.23], [-2.77, 1.6, 15.47], [-2.78, -0.0, 17.74], [-2.75, 3.18, 6.53], [-4.13, 3.97, 8.79], [-5.51, 4.77, 11.01], [-2.77, 3.19, 13.23], [-4.17, 3.98, 15.48], [-4.12, 2.43, 17.75], [-4.13, 5.57, 6.53], [-4.13, -0.8, 8.79], [-5.51, 0.0, 11.01], [-4.14, 5.57, 13.24], [-4.13, -0.81, 15.52], [-5.54, 4.77, 17.93], [-8.26, -1.59, 6.53], [-9.64, -0.8, 8.79], [-1.38, 2.39, 11.01], [-8.26, -1.59, 13.24], [-9.64, -0.78, 15.45], [-1.38, 7.16, 17.72], [-9.64, 0.8, 6.53], [-1.38, 3.97, 8.79], [-2.76, 4.77, 11.01], [-9.63, 0.8, 13.23], [-1.37, 3.98, 15.42], [-1.41, 2.37, 17.71], [-1.38, 5.57, 6.53], [-2.75, 6.36, 8.79], [-2.76, 0.0, 11.01], [-1.38, 5.58, 13.22], [-2.76, 6.38, 15.43], [-2.74, 4.8, 17.62], [-9.98, 4.95, 36.67], [-1.41, 4.8, 36.61], [-8.67, 2.91, 34.93], [-9.82, 0.11, 33.83], [-10.5, 3.71, 32.75], [-2.01, 3.3, 31.65], [-9.27, 1.42, 29.99], [-8.03, 4.43, 29.9], [-10.51, 3.66, 26.6], [-1.94, 3.5, 26.51], [-9.2, 1.62, 24.85], [-8.05, 4.4, 23.72], [-1.39, 4.81, 22.66], [-8.53, -1.96, 21.57], [-9.74, 0.23, 19.95], [-8.66, 3.05, 19.91], [-6.3, 3.36, 36.67], [-7.38, 0.82, 36.61], [-5.0, 1.32, 34.93], [-6.14, -1.48, 33.83], [-6.83, 2.12, 32.75], [-7.98, -0.68, 31.65], [-5.6, -0.17, 29.99], [-4.35, 2.84, 29.9], [-6.84, 2.07, 26.6], [-7.91, -0.47, 26.51], [-5.53, 0.03, 24.85], [-4.4, 2.82, 23.72], [-7.37, 0.84, 22.66], [-6.21, 3.61, 21.51], [-6.08, -1.38, 19.97], [-4.98, 1.43, 19.96], [-2.63, 1.76, 36.67], [-3.71, -0.77, 36.61], [-1.32, -0.28, 34.93], [-3.85, 4.09, 33.83], [-3.16, 0.53, 32.75], [-5.68, 4.89, 31.65], [-3.3, 5.4, 29.99], [-0.68, 1.25, 29.9], [-3.17, 0.48, 26.6], [-5.61, 5.09, 26.51], [-3.23, 5.6, 24.85], [-0.71, 1.22, 23.74], [-3.69, -0.77, 22.66], [-2.53, 2.02, 21.58], [-3.77, 4.17, 19.91], [-1.33, -0.16, 19.96]], "relaxed_positions_A": [[-6.89, 0.8, 6.53], [-8.27, 1.59, 8.79], [-9.65, 2.39, 11.01], [-6.88, 0.79, 13.25], [-8.24, 1.6, 15.46], [-8.29, -0.01, 17.74], [-8.26, 3.18, 6.53], [-9.64, 3.97, 8.79], [0.0, 0.0, 11.01], [-8.26, 3.18, 13.25], [-9.64, 4.0, 15.48], [-9.71, 2.36, 17.64], [-4.13, 0.8, 6.53], [-5.51, 1.59, 8.79], [-6.89, 2.39, 11.01], [-4.13, 0.79, 13.26], [-5.52, 1.57, 15.52], [-5.54, 0.02, 17.76], [-5.51, 3.18, 6.53], [-6.89, 3.97, 8.79], [-8.27, 4.77, 11.01], [-5.51, 3.17, 13.26], [-6.89, 3.97, 15.53], [-6.92, 2.38, 17.88], [-6.89, 5.57, 6.53], [-6.89, -0.8, 8.79], [-8.27, 0.0, 11.01], [-6.88, 5.56, 13.27], [-6.89, -0.81, 15.51], [-8.33, 4.76, 17.8], [-1.38, 0.8, 6.53], [-2.75, 1.59, 8.79], [-4.13, 2.39, 11.01], [-1.38, 0.81, 13.23], [-2.76, 1.61, 15.49], [-2.79, -0.02, 17.73], [-2.75, 3.18, 6.53], [-4.13, 3.97, 8.79], [-5.51, 4.77, 11.01], [-2.76, 3.18, 13.24], [-4.17, 3.97, 15.48], [-4.15, 2.42, 17.78], [-4.13, 5.57, 6.53], [-4.13, -0.8, 8.79], [-5.51, 0.0, 11.01], [-4.13, 5.56, 13.24], [-4.13, -0.81, 15.51], [-5.55, 4.77, 17.91], [-8.26, -1.59, 6.53], [-9.64, -0.8, 8.79], [-1.38, 2.39, 11.01], [-8.26, -1.58, 13.25], [-9.65, -0.78, 15.46], [-1.4, 7.15, 17.74], [-9.64, 0.8, 6.53], [-1.38, 3.97, 8.79], [-2.76, 4.77, 11.01], [-9.63, 0.8, 13.23], [-1.37, 3.98, 15.43], [-1.43, 2.36, 17.76], [-1.38, 5.57, 6.53], [-2.75, 6.36, 8.79], [-2.76, 0.0, 11.01], [-1.37, 5.58, 13.23], [-2.76, 6.38, 15.43], [-2.76, 4.79, 17.62], [-9.95, 4.96, 36.7], [-1.38, 4.81, 36.63], [-8.64, 2.92, 34.96], [-9.79, 0.13, 33.86], [-10.48, 3.73, 32.78], [-1.98, 3.32, 31.68], [-9.24, 1.44, 30.02], [-8.0, 4.45, 29.93], [-10.49, 3.68, 26.62], [-1.91, 3.52, 26.54], [-9.17, 1.64, 24.87], [-8.04, 4.41, 23.76], [-1.36, 4.82, 22.69], [-8.51, -1.97, 21.57], [-9.68, 0.25, 19.99], [-8.62, 3.04, 19.92], [-6.27, 3.37, 36.7], [-7.35, 0.84, 36.63], [-4.97, 1.33, 34.96], [-6.11, -1.46, 33.86], [-6.8, 2.14, 32.78], [-7.95, -0.66, 31.68], [-5.57, -0.15, 30.02], [-4.32, 2.86, 29.93], [-6.81, 2.09, 26.62], [-7.88, -0.46, 26.54], [-5.5, 0.05, 24.87], [-4.35, 2.83, 23.77], [-7.34, 0.84, 22.69], [-6.19, 3.62, 21.57], [-6.04, -1.37, 20.01], [-4.94, 1.44, 20.03], [-2.6, 1.78, 36.7], [-3.68, -0.75, 36.63], [-1.29, -0.26, 34.96], [-3.82, 4.11, 33.86], [-3.13, 0.55, 32.78], [-5.65, 4.91, 31.68], [-3.27, 5.42, 30.02], [-0.65, 1.27, 29.93], [-3.14, 0.5, 26.62], [-5.59, 5.11, 26.54], [-3.2, 5.61, 24.87], [-0.67, 1.23, 23.77], [-3.66, -0.76, 22.7], [-2.49, 2.07, 21.59], [-3.76, 4.2, 19.93], [-1.34, -0.14, 20.0]], "largest_force_eV_per_A": 0.013}, "run_times": ["structure search with the learned potential PET-MAD and D3 (114 atoms): 176 s on 16 vCPUs (AMD EPYC).", "r²SCAN+rVV10 relaxation of a slab in our DFT code, 3 runs (48 to 114 atoms): 35 to 415 s each on 16 vCPUs (AMD EPYC, Intel Xeon).", "r²SCAN+rVV10 single point of a slab in our DFT code, 3 runs (48 to 114 atoms): 133 to 478 s each on 16 vCPUs (AMD EPYC, Intel Xeon)."]}